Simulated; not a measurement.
{"formula": "SrMg4Al", "space_group": "Pmma", "property": "orbital make-up of the electronic states", "method": {"name": "r²SCAN, with Löwdin's projections of the states", "program": "our DFT code", "known_error": "In our tests on 61 crystals, our DFT code and VASP agreed within 0.05 eV on a centre and 1 point on a share nine times in ten, but another choice of orbitals often changes a share by 10 to 60% of itself, and typically moves a centre by 0.1 eV, or by 0.3 for an early metal's d and 0.7 for a metal's p."}, "notes": ["Our DFT code projects the states on free atoms' orbitals, made orthogonal by Löwdin's method, and our own script averages over energy, so counts and shares are approximate.", "A shell's centre is the mean energy of the middle 80% of its filled states, over all its element's atoms, and its marks are the means around their 10% and 90% points. Its count includes its share of the bonds, so a formally empty shell has one too.", "Energies are from the Fermi level, and states are counted down to −17 eV. A shell may have gaps between its marks, so its centre is a mean and needn't be a level. Weight in a distant band can pull a mark far out, and the centre too.", "Densities of states are of both spins, and are converged to about 5%, except beside narrow peaks and in dips. Those at the Fermi level are averaged over about 0.1 eV, so beside a steep edge they take in its tail.", "The empty d shell of Sr is projected on for the shares, and not for the counts.", "The d shell of Sr is wide enough to take in part of the neighbours' states, so its weight at the Fermi level can be too high."], "caution": "Some of these results are doubtful; see the notes after them.", "values": {"filled_shells": {"Al 3p": {"electrons_per_atom": 3.9, "centre_eV": -2.19, "lower_mark_eV": -4.3, "upper_mark_eV": -0.6}}, "states_at_the_fermi_level_per_eV_per_atom": 0.34, "mean_states_per_eV_per_atom_in_ranges_from_the_fermi_level": {"−1.5 to 0 eV": 0.47, "−0.3 to 0 eV": 0.36, "0 to 0.3 eV": 0.33, "0 to 1.5 eV": 0.48}, "shares_at_the_fermi_level_percent": {"Sr 4d": 35, "Al 3p": 16, "the rest": 49}, "states_at_the_fermi_level_per_eV_per_atom_of_its_element": {"Sr 4d": 0.71, "Al 3p": 0.33}}, "structure": {"cell": {"a": 8.598, "b": 4.585, "c": 8.041}, "sites": [["Sr", "2e", 0.25, 0, 0.3808], ["Mg", "2a", 0, 0, 0], ["Mg", "2f", 0.25, 0.5, 0.0364], ["Mg", "4j", 0.0615, 0.5, 0.6996], ["Al", "2e", 0.25, 0, 0.7878]], "relaxed_in": "r²SCAN", "starting_structure": "a calculated one from the Alexandria database"}, "ground_state": {"method": "r²SCAN", "program": "our DFT code", "energy_above_hull_meV_per_atom": 47, "magnetic_order": "none"}, "notes_on_the_results": {"notes": ["Within 1.5 eV of the Fermi level the density of states, per eV and atom and averaged over about 0.1 eV, is highest (0.69) at +1.25 eV. Within 1.5 eV of the Fermi level it is lowest (0.32) at +0.25 eV.", "The rest of the states lies in shells that aren't named, such as most elements' outer s, or in no orbital, as between the atoms. At the Fermi level it is so large that the named shells are a poor description. Most metals' empty p shells aren't projected on, so their neighbours' counts and shares take in part of that weight."]}, "run_times": {"this_property": ["Our DFT code, r²SCAN single point with density of states, 2 runs (12 atoms, 160 k-points, 896-point k-mesh for the density of states): 31 to 43 s each on 16 vCPUs.", "Of these, the runs added for the analysis of the shells (methods run: r²SCAN) used 11 vCPU-minutes.", "Of these, the runs added for the analysis of the Fermi level (methods run: r²SCAN) used 8.3 vCPU-minutes.", "A calculation may also rest on runs that weren't added for it."]}}